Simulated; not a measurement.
{"formula": "La6GaAl2", "space_group": "Immm", "property": "orbital make-up of the electronic states", "method": {"name": "r²SCAN, with Löwdin's projections of the states", "program": "our DFT code", "known_error": "In our tests on 61 crystals, our DFT code and VASP agreed within 0.05 eV on a centre and 1 point on a share nine times in ten, but another choice of orbitals often changes a share by 10 to 60% of itself, and typically moves a centre by 0.1 eV, or by 0.3 for an early metal's d and 0.7 for a metal's p."}, "notes": ["Our DFT code projects the states on free atoms' orbitals, made orthogonal by Löwdin's method, and our own script averages over energy, so counts and shares are approximate.", "A shell's centre is the mean energy of the middle 80% of its filled states, over all its element's atoms, and its marks are the means around their 10% and 90% points. Its count includes its share of the bonds, so a formally empty shell has one too.", "Energies are from the Fermi level, and states are counted down to −12 eV, or −17 for La 5d, Ga 4s, Ga 4p and Al 3p. A shell may have gaps between its marks, so its centre is a mean and needn't be a level. Weight in a distant band can pull a mark far out, and the centre too.", "Densities of states are of both spins, and are converged to about 5%, except beside narrow peaks and in dips. Those at the Fermi level are averaged over about 0.1 eV, so beside a steep edge they take in its tail.", "The rest of the states lies in shells that aren't named, such as most elements' outer s, or in no orbital, as between the atoms. Most metals' empty p shells aren't projected on, so their neighbours' counts and shares take in part of that weight.", "The d shell of La is wide enough to take in part of the neighbours' states, so its weight in the filled states and at the Fermi level can be too high.", "The f shell of La is empty in the free atom, so its count is mixed in from other states, and its weight in the filled states and at the Fermi level depends much on the projection."], "values": {"filled_shells": {"La 5d": {"electrons_per_atom": 2.2, "centre_eV": -1.09, "lower_mark_eV": -3.6, "upper_mark_eV": -0.2}, "La 4f": {"electrons_per_atom": 0.1, "centre_eV": -0.68, "lower_mark_eV": -2.4, "upper_mark_eV": -0.1}, "Ga 4s": {"electrons_per_atom": 1.3, "centre_eV": -5.72, "lower_mark_eV": -6.1, "upper_mark_eV": -4.5}, "Ga 4p": {"electrons_per_atom": 2.2, "centre_eV": -1.22, "lower_mark_eV": -2.1, "upper_mark_eV": -0.3}, "Al 3p": {"electrons_per_atom": 2.1, "centre_eV": -1.2, "lower_mark_eV": -3.4, "upper_mark_eV": -0.2}}, "states_at_the_fermi_level_per_eV_per_atom": 1.14, "mean_states_per_eV_per_atom_in_ranges_from_the_fermi_level": {"−1.5 to 0 eV": 1.14, "−0.3 to 0 eV": 1.33, "0 to 0.3 eV": 0.98, "0 to 1.5 eV": 1.29}, "shares_at_the_fermi_level_percent": {"La 5d": 64, "Al 3p": 14, "La 4f": 6, "Ga 4p": 5, "the rest": 10}, "states_at_the_fermi_level_per_eV_per_atom_of_its_element": {"La 5d": 1.09, "La 4f": 0.11, "Ga 4s": 0.044, "Ga 4p": 0.55, "Al 3p": 0.73}}, "structure": {"cell": {"a": 10.362, "b": 10.339, "c": 10.774}, "sites": [["La", "8l", 0, 0.2828, 0.3288], ["La", "8m", 0.196, 0, 0.2541], ["La", "8n", 0.1728, 0.2622, 0], ["Ga", "2a", 0, 0, 0], ["Ga", "2c", 0.5, 0.5, 0], ["Al", "4e", 0.3649, 0, 0], ["Al", "4j", 0.5, 0, 0.3782]], "relaxed_in": "r²SCAN", "starting_structure": "a calculated one from the Alexandria database"}, "ground_state": {"method": "r²SCAN", "program": "our DFT code", "energy_above_hull_meV_per_atom": 85, "magnetic_order": "none"}, "notes_on_the_results": {"notes": ["Within 1.5 eV of the Fermi level the density of states, per eV and atom and averaged over about 0.1 eV, is highest (1.80) at the upper end of that range. Within 1.5 eV of the Fermi level it is lowest (0.83) at the lower end of that range."]}, "run_times": {"this_property": ["Our DFT code, r²SCAN single point with density of states (18 atoms, 5×5×5 k-mesh, 9×9×9 k-mesh for the density of states): 2.9 min on 16 vCPUs (Intel Xeon)."]}}